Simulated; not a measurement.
{"formula": "Rb2KUCl8", "space_group": "P2/m", "property": "magnetic ground state among collinear orders", "method": {"name": "r²SCAN+U (U = 1 eV on uranium)", "program": "dft", "known_error": "On oxides and halides of Ce and uranium we have tested it on only two measured magnets, which are too few to give its error."}, "notes": ["The moments are spins alone, and a site's is that within a sphere whose radius is about 0.4 of its atom's shortest bond.", "A label such as Cl2 counts that element's sites, in the structure's order.", "The values with spin–orbit coupling rest on a further run, with no atom moved and the spins started along c. All the others leave it out. A small change in an actinide's spin doesn't show that the coupling matters little.", "The moments on uranium are the spins alone, without the orbital moment, which opposes the spin and is usually as large or larger. The real moments on uranium, and their order, may be quite different, or they may vanish.", "In our tests on UO₂, CeO₂ and CeF₃, the gap in r²SCAN+U was about 1 to 3 eV too narrow (against the measured gaps in Chen and Kaltsoyannis, J. Phys. Chem. C 126, 11426, 2022; Lukens et al., Chemical Science, 2023; and Itoh et al., Journal of Luminescence, 2009).", "With spin–orbit coupling a gap in r²SCAN+U is usually too narrow, so it needn't be nearer the real one than the gap without."], "caution": "Some of these results are doubtful; see the notes after them.", "structure": {"cell": {"a": 6.08, "b": 9.555, "c": 7.891, "beta": 89.93}, "sites": [["Rb", "2i", 0, 0.2371, 0], ["K", "1g", 0.5, 0, 0.5], ["U", "1h", 0.5, 0.5, 0.5], ["Cl", "2m", 0.1605, 0, 0.2346], ["Cl", "2n", 0.276, 0.5, 0.2255], ["Cl", "4o", 0.2579, 0.3105, 0.6231]], "relaxed_in": "r²SCAN+U (U = 1 eV on uranium)", "starting_structure": "a calculated one from the Alexandria database"}, "values": {"magnetic_order": "ferromagnetic", "kind_of_order_is_decided_in_this_method": false, "net_moment_μB_per_formula_unit": 1.0, "magnetisation_T": 0.025, "site_moments_μB": {"U": 1.12, "Cl2": -0.03, "Cl3": -0.04}, "with_spin_orbit": {"sizes_of_spin_moments_μB": {"U": 1.02}, "net_spin_moment_μB_per_formula_unit": 0.93}, "without_it_on_the_same_k_points": {"sizes_of_spin_moments_μB": {"U": 1.12}, "net_spin_moment_μB_per_formula_unit": 1.0}}, "ground_state": {"method": "r²SCAN+U", "program": "dft", "energy_above_hull_meV_per_atom": 84}, "notes_on_the_results": {"notes": ["The lowest orders that were compared lie within 1 meV per magnetic atom of each other, so in this method the crystal would order only below about 10 K, if at all, unless other pairs of spins couple more strongly.", "The crystal's relaxation moved far from the starting structure.", "The magnetic order is undecided, since the lowest states are too close to rank with confidence. One of them has opposed spins and no net moment, and the values are for another.", "This is the lowest state found from 13 collinear starts. With the full k-points, and relaxed only where that promised a gain, the best other state, in which the share of U–U pairs that are opposed is all at 6.08 Å, all at 7.89 Å and none at 9.55 Å, lies within 0.1 meV per U of it.", "The electrons with a U may settle in several states, and this is the lowest that a search found in this cell."]}}